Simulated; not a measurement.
{"formula": "NiRuRh", "space_group": "Imm2", "property": "orbital make-up of the electronic states", "method": {"name": "r²SCAN, with Löwdin's projections of the states", "program": "our DFT code", "known_error": "In our tests on 61 crystals, our DFT code and VASP agreed within 0.05 eV on a centre and 1 point on a share nine times in ten, but another choice of orbitals often changes a share by 10 to 60% of itself, and typically moves a centre by 0.1 eV, or by 0.3 for an early metal's d and 0.7 for a metal's p."}, "notes": ["Our DFT code projects the states on free atoms' orbitals, made orthogonal by Löwdin's method, and our own script averages over energy, so counts and shares are approximate.", "A shell's centre is the mean energy of the middle 80% of its filled states, over all its element's atoms, and its marks are the means around their 10% and 90% points. Its count includes its share of the bonds, so a formally empty shell has one too.", "Energies are from the Fermi level, and states are counted down to −12 eV. A shell may have gaps between its marks, so its centre is a mean and needn't be a level. Weight in a distant band can pull a mark far out, and the centre too.", "Densities of states are of both spins, and are converged to about 5%, except beside narrow peaks and in dips. Those at the Fermi level are averaged over about 0.1 eV, so beside a steep edge they take in its tail.", "The rest of the states lies in shells that aren't named, such as most elements' outer s, or in no orbital, as between the atoms. Most metals' empty p shells aren't projected on, so their neighbours' counts and shares take in part of that weight."], "structure": {"cell": {"a": 2.662, "b": 3.648, "c": 7.789}, "sites": [["Ni", "2a", 0, 0, 0], ["Ru", "2a", 0, 0, 0.3393], ["Rh", "2a", 0, 0, 0.6689]], "relaxed_in": "r²SCAN", "starting_structure": "a calculated one from the Alexandria database"}, "values": {"filled_shells": {"Ni 3d": {"electrons_per_atom": 8.8, "centre_eV": -1.99, "lower_mark_eV": -4.2, "upper_mark_eV": -0.6}, "Ru 4d": {"electrons_per_atom": 7.2, "centre_eV": -3.28, "lower_mark_eV": -5.6, "upper_mark_eV": -0.7}, "Rh 4d": {"electrons_per_atom": 8.2, "centre_eV": -3.48, "lower_mark_eV": -5.6, "upper_mark_eV": -0.9}}, "states_at_the_fermi_level_per_eV_per_atom": 0.99, "mean_states_per_eV_per_atom_in_ranges_from_the_fermi_level": {"−1.5 to 0 eV": 1.44, "−0.3 to 0 eV": 0.98, "0 to 0.3 eV": 1.09, "0 to 1.5 eV": 1.07}, "shares_at_the_fermi_level_percent": {"Ru 4d": 40, "Ni 3d": 31, "Rh 4d": 23, "the rest": 6}, "states_at_the_fermi_level_per_eV_per_atom_of_its_element": {"Ni 3d": 0.94, "Ru 4d": 1.18, "Rh 4d": 0.69}}, "ground_state": {"method": "r²SCAN", "program": "our DFT code", "energy_above_hull_meV_per_atom": 64, "magnetic_order": "none"}, "notes_on_the_results": {"notes": ["Within 1.5 eV of the Fermi level the density of states, per eV and atom and averaged over about 0.1 eV, is highest (1.91) at −1.30 eV. Within 1.5 eV of the Fermi level it is lowest (0.31) at the upper end of that range."]}, "run_times": {"this_property": ["Our DFT code, r²SCAN single point with density of states (3 atoms, 14×14×14 k-mesh, 26×26×26 k-mesh for the density of states): 28 s on 16 vCPUs (AMD EPYC)."]}}